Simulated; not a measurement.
{"formula": "LuSeF", "space_group": "Pnma", "property": "relaxed structure and formation energy", "method": {"name": "r²SCAN", "program": "dft", "known_error": "On oxides and halides in our tests, it missed measured formation enthalpies by 0.07 eV per atom and volumes by 1% on average. Its competing phases and elements may have used any of our builds. Put on one zero, their energies agreed within 0.13 meV per atom in nine of ten, but about one magnetic run in fifty ended in another state."}, "notes": ["A learned potential took the relaxation's first steps, and DFT finished it. No distortion of lower symmetry was looked for, except any that an order of spins or orbitals brings, so the crystal may be unstable against one.", "The hull is built from a list of measured and predicted phases of these elements, in the same method. Most of those were relaxed by a learned potential and then loosely by DFT, which in a few left the potential's cell as it was.", "The formation energy is relative to hcp Lu (ferromagnetic in r²SCAN, unlike the real metal; the moments lower that metal by about 25 meV per Lu atom), trigonal Se and F₂ molecules.", "The gap in r²SCAN is typically 20 to 30% too narrow, by our tests."], "structure": {"cell": {"a": 9.738, "b": 4.022, "c": 6.2}, "sites": [["Lu", "4c", 0.078, 0.25, 0.2347], ["Se", "4c", 0.3331, 0.25, 0.0347], ["F", "4c", 0.4681, 0.25, 0.5928]], "relaxed_in": "r²SCAN", "before_relaxation": {"source": "a guess, made by putting other elements into another crystal's structure, and relaxing or resizing it with learned potentials", "space_group": "Pnma", "cell": {"a": 9.79, "b": 4.01, "c": 6.2}, "sites": [["Lu", "4c", 0.0769, 0.25, 0.2359], ["Se", "4c", 0.3322, 0.25, 0.0399], ["F", "4c", 0.4653, 0.25, 0.5922]]}}, "values": {"formation_energy_eV_per_atom": -3.118, "energy_above_hull_meV_per_atom": 0, "cohesive_energy_eV_per_atom": 5.7, "band_gap_eV": 3.34, "gap_is_direct": false, "least_direct_gap_eV": 3.71, "density_g_per_cm3": 7.46, "volume_Å3_per_atom": 20.24, "magnetic_order": "none", "dimensions_of_bonding": 3, "is_polar": false, "nearest_neighbours_Å": {"Lu–F": 2.24, "Lu–Se": 2.78}, "neighbours": {"Lu": "3 F (2 at 2.24 and 1 at 2.29 Å) and 4 Se (2 at 2.78 and 2 at 2.87 Å) [distorted LuF₃Se₄ pentagonal bipyramid]", "Se": "4 Lu (2 at 2.78 and 2 at 2.87 Å)", "F": "3 Lu (2 at 2.24 and 1 at 2.29 Å)"}, "shortest_distances_of_other_pairs_Å": {"Lu–Lu": 3.85}, "lowest_mixture_of_other_formulas": [{"formula": "Lu2Se3", "space_group": "Fddd", "share_of_atoms": 0.556, "formation_energy_eV_per_atom": -2.096, "structure_is_from": "the Materials Project"}, {"formula": "LuF3", "space_group": "Pnma", "share_of_atoms": 0.444, "formation_energy_eV_per_atom": -4.392, "structure_is_by_analogy": true}], "energy_above_that_mixture_meV_per_atom": -1}, "notes_on_the_results": {"notes": ["Through its 4 Se and 3 F, Lu shares edges with 6 Lu, and corners with 6 Lu.", "Only estimates put some other structures of this formula higher, so one may still be lower. They rest partly on a stored DFT result in the DFT code's r²SCAN+rVV10, shifted by a fit to the scale of the DFT code's r²SCAN, and partly on a structure that a learned potential relaxed, and DFT didn't. The nearest are in space groups P2_1/m and R-3m, and are estimated to lie about 25 and 65 meV per atom higher.", "The relaxed crystal is itself among the listed phases, one built by analogy with a form of HoSeF.", "No moments survive from a start with parallel spins.", "The band gap is indirect, from Γ to the zone-boundary point k = (0, 0.5, 0.5). The least direct gap lies at Γ. Here k is in the reciprocal axes of the conventional cell."]}, "run_times": {"relaxation_and_ground_state": ["The learned potential PET-MAD, first guess at the structure, which DFT may not use (12 atoms): 12 s on 4 vCPUs (Intel Xeon).", "r²SCAN single point, 2 runs (12 atoms): 20 s (36 k-points, spin-polarised) and 28 s (168 k-points) on 4 vCPUs (Intel Xeon).", "r²SCAN relaxation (12 atoms, 36 k-points, 5 steps): 15 s on 4 vCPUs (Intel Xeon).", "r²SCAN single point with band energies (12 atoms, 36 k-points, bands at 79 k-points): 12 s on 16 vCPUs (Intel Xeon).", "r²SCAN single point with band energies, 2 runs (12 atoms, 36 k-points): 11 s (bands at 18 k-points) and 12 s (bands at 10 k-points) on 4 vCPUs (Intel Xeon).", "Together these used 9.7 vCPU-minutes."]}}